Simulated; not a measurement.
{"formula": "CHO", "space_group": "P-1", "property": "spin–orbit splittings at the band edges", "method": {"name": "r²SCAN with spin–orbit coupling", "program": "dft", "known_error": "In our tests on 11 semiconductors with no atom heavier than tellurium, r²SCAN's split-off energies were typically 5% under the measured ones (in Carrier and Wei, arXiv:cond-mat/0403409), while its gaps are usually too narrow, and its spin splittings have had only one test against measurement (Sakano et al., arXiv:1205.3005)."}, "notes": ["The bands, and so the gap, were made self-consistent with spin–orbit coupling, with no atom moved.", "The crystal has an inversion, which with time reversal keeps every level twofold, so no band's spins are split.", "Coordinates of k are in the reciprocal axes of the conventional cell.", "The remaining notes are on the crystal's structure and ground state.", "In a crystal of molecules, the gap in r²SCAN+rVV10 was typically 35 to 45% narrower than by G₀W₀ in our tests."], "structure": {"cell": {"a": 5.584, "b": 5.993, "c": 8.981, "alpha": 71.59, "beta": 88.34, "gamma": 70.83}, "sites": [["C", "2i", 0.0213, 0.0621, 0.3378], ["C", "2i", 0.023, 0.1559, 0.1626], ["C", "2i", 0.1149, 0.0959, 0.5888], ["C", "2i", 0.1371, 0.1556, 0.4272], ["C", "2i", 0.2208, 0.2154, 0.6802], ["H", "2i", 0.2417, 0.2791, 0.371], ["H", "2i", 0.2278, 0.1685, -0.0082], ["H", "2i", 0.2937, 0.6143, 0.1407], ["H", "2i", 0.4655, 0.3785, 0.6844], ["H", "2i", 0.4332, 0.58, 0.8332], ["O", "2i", 0.1374, 0.2327, 0.8062], ["O", "2i", 0.1735, 0.7132, 0.9221], ["O", "2i", 0.2489, 0.0999, 0.1094], ["O", "2i", 0.3946, 0.3037, 0.6132], ["O", "2i", 0.4308, 0.5057, 0.2217]], "relaxed_in": "r²SCAN+rVV10", "starting_structure": "a measured one from the Crystallography Open Database"}, "values": {"r²SCAN_gap_without_the_coupling_eV": 3.45, "r²SCAN_gap_with_the_coupling_eV": 3.45, "valence_top_at": "near k = (0.38, 0.08, 0.46)", "conduction_bottom_at": "zone-boundary point k = (0.5, 0.5, 0)", "valence_spin_splitting_meV": 0, "valence_spin_splitting_coefficient_α_eV_Å": 0, "conduction_spin_splitting_meV": 0, "conduction_spin_splitting_coefficient_α_eV_Å": 0}, "ground_state": {"method": "r²SCAN+rVV10", "program": "dft", "energy_above_hull_meV_per_atom": 108, "magnetic_order": "none"}, "notes_on_the_results": {"notes": ["Without the coupling, neither edge is a threefold level that lies clear of the other bands, so no split-off energy is given.", "The remaining notes are on the crystal's structure and ground state.", "Its volume ends 7% smaller and its cell's b ends 6% shorter than in the measured structure from which it began. The calculation leaves out thermal and zero-point expansion."]}, "run_times": {"this_property": ["r²SCAN single point, 2 runs (30 atoms): 7 s (40 k-points) and 15 s (168 k-points) on 16 vCPUs (Intel Xeon).", "r²SCAN single point with band energies, 2 runs (30 atoms, 40 k-points): 4 s (bands at 44 k-points) and 9 s (bands at 102 k-points) on 16 vCPUs (AMD EPYC).", "r²SCAN+SOC single point with band energies (30 atoms, 40 k-points, with a search for the band edges over many further k-points): 33 s on 16 vCPUs (Intel Xeon).", "Together these used 18 vCPU-minutes."]}}